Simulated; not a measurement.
{"formula": "C11H8Br2", "space_group": "P2_1", "property": "Bader charges", "method": {"name": "r²SCAN+rVV10, with Bader's analysis of an all-electron density by linearised augmented plane waves (LAPW), on the structure that was relaxed by PAW", "program": "dft", "known_error": "We give no figure for the error by LAPW, which is used since the crystal has a C–C bond under 1.3 Å. How the electrons of a short C–C bond, triple or double, are divided between its two carbons is sensitive to the method and the basis, so those carbons' own charges are less sure than an element's mean."}, "notes": ["Sites are numbered by element in the order of the structure's list, and are given only where an element's atoms differ by 0.05 e or more.", "A Bader charge is not an oxidation state: in a salt it's usually smaller, and in an alloy it also counts how the atoms share the space.", "Our own script averages the atoms' charges, and gives any maximum of the density on a bond between two like atoms of a non-metal or metalloid to those atoms.", "The remaining notes are on the crystal's structure and ground state.", "In a crystal of molecules, the gap in r²SCAN+rVV10 was typically 35 to 45% narrower than by G₀W₀ in our tests."], "values": {"mean_charges_e": {"C": -0.03, "H": 0.08, "Br": -0.15}, "charges_of_unlike_sites_e": {"C1": -0.01, "C2": 0.03, "C3": -0.1, "C4": 0.01, "C5": 0.0, "C6": 0.02, "C7": 0.03, "C8": 0.0, "C9": 0.07, "C10": -0.35, "C11": -0.01, "H1": 0.04, "H2": 0.08, "H3": 0.08, "H4": 0.07, "H5": 0.05, "H6": 0.04, "H7": 0.19, "H8": 0.07, "Br1": -0.1, "Br2": -0.19}, "mean_basin_volumes_Å3": {"C": 11.4, "H": 6.2, "Br": 36.2}}, "structure": {"cell": {"a": 4.229, "b": 15.397, "c": 7.763, "beta": 100.48}, "sites": [["C", "2a", 0.0138, 0, 0.2217], ["C", "2a", 0.0377, 0.5518, 0.6399], ["C", "2a", 0.0698, 0.1368, 0.3687], ["C", "2a", 0.1069, 0.8847, 0.939], ["C", "2a", 0.1707, 0.0319, 0.0904], ["C", "2a", 0.2239, 0.1714, 0.2407], ["C", "2a", 0.2298, 0.9751, 0.9477], ["C", "2a", 0.2723, 0.1188, 0.1031], ["C", "2a", 0.3921, 0.0018, 0.8209], ["C", "2a", 0.4597, 0.9477, 0.6868], ["C", "2a", 0.477, 0.4012, 0.4279], ["H", "2a", 0.0697, 0.4335, 0.7812], ["H", "2a", 0.1296, 0.3778, 0.0271], ["H", "2a", 0.1151, 0.8541, 0.8141], ["H", "2a", 0.1599, 0.5258, 0.5402], ["H", "2a", 0.3094, 0.2379, 0.2488], ["H", "2a", 0.3958, 0.147, 0.0061], ["H", "2a", 0.4259, 0.3608, 0.5309], ["H", "2a", 0.4811, 0.0679, 0.8201], ["Br", "2a", 0.0035, 0.7065, 0.4399], ["Br", "2a", 0.3806, 0.8074, 0.1133]], "relaxed_in": "r²SCAN+rVV10", "starting_structure": "a measured one from the Crystallography Open Database"}, "ground_state": {"method": "r²SCAN+rVV10", "program": "dft", "energy_above_hull_meV_per_atom": 268, "magnetic_order": "none"}, "run_times": {"this_property": ["r²SCAN+rVV10 all-electron LAPW single point with Bader charges (42 atoms, 80 k-points): 5.5 min on 16 vCPUs (Intel Xeon)."]}}